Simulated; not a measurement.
{"formula": "Sr2Cu4AuGe3", "space_group": "P-4m2", "property": "plasma frequency and Fermi velocity", "method": {"name": "r²SCAN", "program": "The DFT code and BoltzTraP2 26.3.1", "known_error": "In our tests on 28 metals, its plasma frequencies missed the measured ones by 13% in the median and were mostly too high, most of all in the magnets Fe and FeSn, at 1.7 and 2.6 times the measured."}, "notes": ["BoltzTraP2 interpolated the bands from 680 irreducible k-points. The sums over the Fermi surface are at 300 K, without spin–orbit coupling. The plasma frequency is Drude's, unscreened. All electrons are taken to have one mean free path λ, which isn't calculated. Correlations that make electrons heavier are left out."], "values": {"plasma_frequency_eV": 4.57, "rms_fermi_velocity_1e5_m_per_s": 6.31, "resistivity_times_mean_free_path_1e-16_ohm_m2": 15.7, "lowest_plasma_frequency_eV": 2.53, "highest_plasma_frequency_eV": 5.31, "resistivity_times_mean_free_path_along_best_axis_1e-16_ohm_m2": 12.0, "resistivity_times_mean_free_path_along_worst_axis_1e-16_ohm_m2": 42.7}, "structure": {"cell": {"a": 4.31, "c": 10.086}, "sites": [["Sr", "2g", 0, 0.5, 0.2454], ["Cu", "1a", 0, 0, 0], ["Cu", "1b", 0.5, 0.5, 0], ["Cu", "2g", 0, 0.5, 0.6352], ["Au", "1c", 0.5, 0.5, 0.5], ["Ge", "1d", 0, 0, 0.5], ["Ge", "2g", 0, 0.5, 0.877]], "relaxed_in": "r²SCAN", "starting_structure": "a calculated one from the Alexandria database"}, "ground_state": {"method": "r²SCAN", "program": "dft", "energy_above_hull_meV_per_atom": 74, "magnetic_order": "none"}, "notes_on_the_results": {"notes": ["The plasma frequency is 5.31 eV in the ab plane and 2.53 along c, with a root mean square of 4.57. On their own k-mesh, these sums have 0.38 states per eV and atom at the Fermi level.", "The resistivity times λ is 12.0 × 10⁻¹⁶ Ω m² in the ab plane and 42.7 along c, with a harmonic mean of 15.7."]}, "run_times": {"this_property": ["r²SCAN single point with band energies (10 atoms, 256 k-points, bands at 50 k-points): 32 s on 4 vCPUs (Intel Xeon).", "r²SCAN single point with band energies, 6 runs (10 atoms, 256 k-points): from 16 s (bands at 126 k-points) to 59 s (bands at 680 k-points) on 16 vCPUs, summing to 3.4 min.", "BoltzTraP2, band interpolation and Boltzmann transport, 4 runs (10 atoms, 6 bands): from 5 s (50 irreducible k-points) to 8 s (680 irreducible k-points) on 4 vCPUs (AMD EPYC), summing to 24 s.", "Together these used 59 vCPU-minutes."]}}